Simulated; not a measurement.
{"formula": "FePd6Ag", "space_group": "P4/mmm", "property": "optical response and colour of a metal", "method": {"name": "r²SCAN", "program": "dft", "known_error": "In our tests on 21 metals, its reflectance near 633 nm missed the measured one by 4 percentage points in the median, but by 19 to 28 in copper, TiN and AuAl₂, and in an earlier test by 38 in VN."}, "notes": ["The spectrum is that of independent particles, without local fields or spin–orbit coupling. The free electrons' damping isn't calculated, but taken as 0.1 eV. The transitions between bands are smeared by 0.1 eV, and their lifetimes, which would smooth peaks and dips, are left out.", "A reflectance is a flat surface's at normal incidence, and the colour is that of its mirror reflection in daylight. They and ε are means over polarisations. The film is free-standing and has that mean ε, and the sunlight is AM1.5G. The sphere is far smaller than the wavelength, and a value for a range is a mean over photon energy.", "These are the figures of the magnetic order that is given, and can change much with that order. The plasma energy and colour can be far off if the moments are false.", "The lowest plasmon is taken as the first energy at which ε₁ rises through zero with an ε₂ under 2, or under 5 if that zero is sharp.", "The remaining notes are on the crystal's structure and ground state.", "r²SCAN puts the magnetic metals Cr, Fe and Co too low in energy beside many of their compounds, so one that has been made can seem unstable, most of all where that element is among its competing phases.", "r²SCAN can give a metal moments that are too large, or that the real one lacks, and can choose the wrong order."], "structure": {"cell": {"a": 3.917, "c": 7.78}, "sites": [["Fe", "1a", 0, 0, 0], ["Pd", "1c", 0.5, 0.5, 0], ["Pd", "1d", 0.5, 0.5, 0.5], ["Pd", "4i", 0, 0.5, 0.2383], ["Ag", "1b", 0, 0, 0.5]], "relaxed_in": "r²SCAN", "starting_structure": "a calculated one from the Alexandria database"}, "values": {"unscreened_plasma_energy_of_free_electrons_eV": 5.82, "least_unscreened_plasma_energy_over_polarisations_eV": 5.55, "polarisation_of_plasmon_and_onset": "none, as they are those of the mean ε", "lowest_plasmon_eV": null, "interband_onset_eV": null, "reflectance_percent": {"450 nm": 65, "550 nm": 69, "633 nm": 68, "650 nm": 68}, "permittivity_at_633_nm": {"ε1": -13, "ε2": 24}, "interband_ε2": {"0.5 eV": 39, "0.75 eV": 43, "1 eV": 47, "1.25 eV": 42, "1.5 eV": 34, "2 eV": 23, "3 eV": 10, "5 eV": 4.9}, "plasmonic_quality_−ε1/ε2_at_633_nm": 0.53, "colour_CIELAB": {"L*": 86, "a*": -1, "b*": 3, "C*": 3}, "sunlight_absorbed_by_an_opaque_piece_percent": 30, "daylight_through_a_10_nm_film_percent": 20, "width_of_hyperbolic_range_eV": 0.0, "absorption_of_a_small_sphere_in_water_um2_per_um3": {"400 to 700 nm": 15, "700 to 1350 nm": 3.5}, "mean_interband_ε2_from_800_to_2500_nm": 42}, "ground_state": {"method": "r²SCAN", "program": "dft", "energy_above_hull_meV_per_atom": 21, "magnetic_order": "ferromagnetic"}, "notes_on_the_results": {"notes": ["The free electrons' plasma energy is 5.82 eV (5.9 across c and 5.6 along c). The mean ε₁ first rises through zero at 7.62 eV, but with an ε₂ of 2.0 that is too damped to count as a plasmon. With such a loss a zero counts only if its width is under a fifth of its energy, and this one's width is 6.07 eV. The mean ε has no plasmon up to 24 eV. By axis, the lowest plasmons are: none under 8 eV (a zero at 7.64 eV is too damped) across c and 7.58 eV along c.", "The mean ε₂ of the transitions between bands is already over 1 at 0.3 eV, the lowest energy that is looked at, so no onset is given.", "At 633 nm, depending on the polarisation, it reflects 67% across c and 70% along c, a contrast of 3 points.", "The absorption of a small sphere of it in water has no strong, clear peak between 0.5 and 5 eV, but rises to 105 μm² per μm³ by 5 eV. The sphere's plasmon needs ε₁ near −3.5 and a small ε₂.", "From 7.59 eV to 7.64 eV, ε₁ is negative for one polarisation and positive for another. But to count as hyperbolic it has to be larger in size than ε₂ in both, and no such range is 0.05 eV wide. Within that stretch it comes nearest at 7.61 eV, where ε is −0.02 + 2.0i across c and 0.02 + 2.0i along c."]}, "run_times": {"this_property": ["r²SCAN single point with independent-particle optics (8 atoms, 784 k-points, 196-point k-mesh for the optics, 148 bands, k·p interpolation between the k-points, spin-polarised): 2.2 min on 4 vCPUs (AMD EPYC)."]}}